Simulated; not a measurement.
{"formula": "CuAlO2", "space_group": "P6_3/mmc", "property": "point defect", "of": {"defect": "interstitial O"}, "method": {"name": "HSE06 supercell at one k-point, with the atoms held where r²SCAN left them after a search in PBEsol, and corrected for its size", "program": "VASP 6.6.1, with our DFT code for the band gap and the permittivities, and pydefect 0.10.1 for the correction", "known_error": "This sort of defect wasn't checked systematically, but donors' levels deeper than 0.1 eV were 0.3 eV from measured ones on average, and anion vacancies' 0.5 eV."}, "notes": ["Charges from +2 to −2 were calculated, in a supercell of 96 atoms whose images lie 9.9 Å apart. There, at one mean-value k-point, away from Γ, VASP relaxed 17 defect structures with PBEsol, and then, with r²SCAN, the best at each charge that the defect held. A relaxation stops, often at its first step in the second functional, once it is predicted to gain under 4 meV more in the first or 8 meV in the second, and that gain is counted. One that runs out of steps may have up to 50 meV left. The size correction (after Kumagai and Oba) uses a static permittivity of 6.7 to 10.2 by axis.", "VASP then ran HSE06 on six of the defect's structures and on the perfect cell, with the atoms held. Those are the states that were stable in r²SCAN or might become so, and the hybrid hasn't tested any other charge. The valence-band top is the perfect cell's highest level, moved by r²SCAN's step from its k-point to the true top, and the gap of 3.5 eV is HSE06's by our DFT code.", "Each charge's spin was chosen at a k-point that splits degenerate levels, and in PBEsol unless another came close there, so a higher one may be the true one. Only its likeliest places were calculated, so a lower one may have been missed. Only the nearest neighbours are listed, so longer bonds may be left out.", "The remaining notes are on the crystal's structure and ground state.", "r²SCAN puts Cu's and Ag's filled d levels too high, so such a compound's gap is typically 0.8 to 1.5 eV too narrow, and can close."], "caution": "Some of these results are doubtful; see the notes after them.", "structure": {"cell": {"a": 2.845, "c": 11.295}, "sites": [["Cu", "2c", "1/3", "2/3", 0.25], ["Al", "2a", 0, 0, 0], ["O", "4f", "1/3", "2/3", 0.0853]], "relaxed_in": "r²SCAN", "starting_structure": "a measured one from the Crystallography Open Database"}, "values": {"host_band_gap_eV": 3.49, "stable_charges": [1, 0, -1, -2], "transition_levels": [{"charges": "+1/0", "above_valence_band_eV": 0.55, "below_conduction_band_eV": 2.94}, {"charges": "0/-1", "above_valence_band_eV": 1.95, "below_conduction_band_eV": 1.55}, {"charges": "-1/-2", "above_valence_band_eV": 2.35, "below_conduction_band_eV": 1.15}]}, "ground_state": {"method": "r²SCAN", "program": "our DFT code", "energy_above_hull_meV_per_atom": 0, "magnetic_order": "none"}, "notes_on_the_results": {"notes": ["As the Fermi level rises through the gap, the defect's charge goes from +1 to 0, then −1, then −2. (+1/0) lies 0.55 eV above the valence-band top and 2.94 eV below the conduction-band bottom. (0/−1) lies 1.95 eV above the valence-band top and 1.55 eV below the conduction-band bottom. (−1/−2) lies 2.35 eV above the valence-band top and 1.15 eV below the conduction-band bottom.", "Counting from the valence-band top, the study from r²SCAN's energies, in the same gap, has (+1/0) at 0.65 eV; (0/−1) at 2.11 eV; (−1/−2) at 2.53 eV. Not all of that study's levels are settled.", "At a charge of −2, it has 1 Al at 1.86 Å and 3 Cu at 1.94 Å. At a charge of −1, with one unpaired electron and 78% of the atoms' spin on two Cu and one O, it has 3 Cu at 1.86 to 1.99 Å and 1 Al at 1.97 Å. At a charge of 0, with two unpaired electrons and 80% of the atoms' spin on one O and three Cu, it has 3 Cu at 1.86 Å. At a charge of +1, with one unpaired electron and 69% of the atoms' spin on three Cu, it has 3 Cu at 1.81 to 1.86 Å.", "HSE06 often makes so wide a gap too narrow, by a few tenths of an eV or, in the widest, by over 2 eV, so levels may lie further from one edge or both than is given, and one just inside the true gap may be missed."]}, "run_times": {"this_property": ["Our DFT code, r²SCAN single point (8 atoms, 128 k-points): 3 s on 4 vCPUs (AMD EPYC 9R45).", "Our DFT code, HSE06 single point with band energies (8 atoms, 128 k-points, bands at 4 k-points): 19 s on 16 vCPUs (Intel Xeon).", "Our DFT code, r²SCAN single point with band energies (8 atoms, 300 k-points, bands at 4 k-points): 5 s on 4 vCPUs (Intel Xeon 6975P-C).", "Our DFT code, r²SCAN DFPT Γ-point phonons, permittivity and Born charges with their ground state (8 atoms, 300 k-points, further k-points of its own for the field's response): 28 s on 4 vCPUs (AMD EPYC 9R45).", "pydefect, finite-size charge corrections, 25 runs: 2 to 6 s each on 4 vCPUs, summing to 66 s.", "Its runs, timed or not, include those on the perfect crystal, and the semilocal search for the defect's structures."]}}